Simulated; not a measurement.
{"formula": "Cs4RbPu3O12", "space_group": "I4/mmm", "property": "effective masses", "method": {"name": "r²SCAN without spin–orbit coupling or phonons, as the bare bands' conductivity masses, averaged over each edge's carriers at 300 K", "program": "The DFT code and BoltzTraP2 26.3.1"}, "notes": ["A carrier's mass is the harmonic mean over directions.", "The distance to the next band is the least at one k-point, among the states within 0.1 eV of the edge.", "A density-of-states mass is that of one band with both spins which would hold as many carriers.", "The moments are held in their order, which a real crystal may have lost at 300 K. Another order, even of nearly the same energy, can halve or double a heavy mass.", "In reality an actinide's 5f bands are much changed by spin–orbit coupling and by correlation, which are left out, so the figures for any edge that is made of them are only a rough guide.", "Coordinates of k are in the reciprocal axes of the conventional cell.", "The remaining notes are on the crystal's structure and ground state.", "A partly filled 5f shell has several states in r²SCAN, and a calculation can end in one that is up to 0.1 eV per atom above the lowest, with another gap and another ranking of the magnetic orders. An order of the 5f electrons can distort a crystal far more here than it really does: in our tests it strained a cubic one by 3.5%.", "r²SCAN puts the filled 5f levels of plutonium too high and the empty ones too low, so the real gap may be much wider than r²SCAN's, as it was by 1.5 to 2 eV in our tests of three dioxides.", "With spin–orbit coupling a gap in r²SCAN is usually too narrow, so it needn't be nearer the real one than the gap without.", "r²SCAN can choose the wrong magnetic order, or give one to a crystal that really has none."], "caution": "Some of these results are doubtful; see the notes after them.", "structure": {"cell": {"a": 8.982, "c": 8.944}, "sites": [["Cs", "8f", 0.25, 0.25, 0.25], ["Rb", "2a", 0, 0, 0], ["Pu", "2b", 0, 0, 0.5], ["Pu", "4c", 0, 0.5, 0], ["O", "4d", 0, 0.5, 0.25], ["O", "4e", 0, 0, 0.2959], ["O", "8i", 0.2987, 0, 0], ["O", "8j", 0.2607, 0.5, 0]], "relaxed_in": "r²SCAN", "starting_structure": "a calculated one from the Alexandria database"}, "values": {"electron_mass_mₑ": 2.4, "electron_masses_by_direction_mₑ": {"in the ab plane": 2.4, "along c": 2.3}, "electron_density_of_states_mass_mₑ": 1.4, "effective_density_of_conduction_states_at_300_K_per_cm3": 4.3e+19, "conduction_bottom_at": "Γ", "distance_to_the_next_conduction_band_of_its_spin_eV": 0.29, "distance_to_the_conduction_bottom_of_the_other_spin_eV": 0.52, "hole_mass_mₑ": 4.5, "hole_masses_by_direction_mₑ": {"in the ab plane": 8.0, "along c": 2.4}, "hole_density_of_states_mass_mₑ": 3.8, "effective_density_of_valence_states_at_300_K_per_cm3": 1.8e+20, "valence_top_at": "zone-boundary point k = (0.5, 0.5, 0.5)", "distance_to_the_next_valence_band_of_its_spin_eV": 0.01, "distance_to_the_valence_top_of_the_other_spin_eV": 0.69}, "ground_state": {"method": "r²SCAN", "program": "dft", "energy_above_hull_meV_per_atom": 10, "magnetic_order": "ferrimagnetic"}, "notes_on_the_results": {"notes": ["The gap of these bands, 0.41 eV, is well under HSE06's, 2.12, so their edges may be other states than the real ones, or have other shapes.", "The remaining notes are on the crystal's structure and ground state.", "The crystal's relaxation began in space group Im-3m with 20 atoms in the primitive cell, and didn't keep that symmetry.", "The ground state's moments on plutonium are the spins alone, without the orbital moments that spin–orbit coupling brings. The real moments on plutonium, and their order, may be quite different, or they may vanish."], "on_the_method": {"known_error": "We have no test on magnets or on bands as narrow as its holes', whose masses depend strongly on the functional, and whose real carriers often hop as small polarons."}}, "run_times": {"this_property": ["r²SCAN single point with band energies, 4 runs (20 atoms, 108 k-points, spin-polarised): from 20 s (bands at 38 k-points) to 2.7 min (bands at 320 k-points) on 16 vCPUs, summing to 5.3 min.", "BoltzTraP2, band interpolation and Boltzmann transport (20 atoms, 6 bands, 234 irreducible k-points): 5 s on 4 vCPUs (AMD EPYC).", "Together these used 86 vCPU-minutes."]}}